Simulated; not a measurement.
{"formula": "Li3MnV(PO4)3", "space_group": "P-1", "property": "altermagnetism and spin splitting", "method": {"name": "r²SCAN+U (U = 1.7 eV on Mn and 1 eV on V)", "program": "dft", "known_error": "Its classing of a given order agreed with a second analysis for all 137 antiferromagnets in our tests, so it is as sure as the calculated order and structure."}, "notes": ["These values belong to the calculated collinear order, which may well not be the real one, and another order would have others.", "In the calculated order, spins are parallel out to 4.54 Å, and opposed in half of the V–V pairs at 4.90 Å and in all of the Mn–Mn pairs at 4.91 Å. The real crystal's pattern can be another.", "The remaining notes are on the crystal's structure and ground state.", "In our tests on oxides, the gap in r²SCAN with a U missed measured ones by 0.5 eV on average, and was about as often too wide as too narrow.", "r²SCAN+U can choose the wrong magnetic order, or give one to a crystal that really has none.", "With a U, an order of the d orbitals can distort a crystal far more than it really does."], "caution": "The crystal's structure or ground state is in some doubt; see the notes after the results.", "values": {"is_altermagnet": false, "largest_spin_moment_within_a_sphere_μB": 4.24}, "structure": {"cell": {"a": 8.399, "b": 8.426, "c": 8.848, "alpha": 90.5, "beta": 117.56, "gamma": 119.82}, "sites": [["Li", "2i", 0.0665, 0.2266, 0.1502], ["Li", "2i", 0.1886, 0.4157, 0.8531], ["Li", "2i", 0.4159, 0.835, 0.1472], ["Mn", "2i", 0.2955, 0.1474, 0.9441], ["V", "2i", 0.2971, 0.6511, 0.4468], ["P", "2i", 0.2038, 0.7393, 0.7506], ["P", "2i", 0.2146, 0.9534, 0.2494], ["P", "2i", 0.4876, 0.5331, 0.2515], ["O", "2i", 0.0291, 0.3789, 0.2878], ["O", "2i", 0.0524, 0.003, 0.2142], ["O", "2i", 0.1379, 0.7545, 0.284], ["O", "2i", 0.1935, 0.6636, 0.5834], ["O", "2i", 0.2302, 0.9316, 0.0833], ["O", "2i", 0.2861, 0.3537, 0.0878], ["O", "2i", 0.2971, 0.9522, 0.787], ["O", "2i", 0.3409, 0.3407, 0.7893], ["O", "2i", 0.3454, 0.6981, 0.9096], ["O", "2i", 0.3994, 0.6445, 0.2898], ["O", "2i", 0.421, 0.5284, 0.5861], ["O", "2i", 0.4423, 0.1044, 0.4094]], "relaxed_in": "r²SCAN+U (U = 1.7 eV on Mn and 1 eV on V)", "starting_structure": "a calculated one from the Materials Project"}, "ground_state": {"method": "r²SCAN+U", "program": "dft", "energy_above_hull_meV_per_atom": 26, "magnetic_order": "antiferromagnetic", "kind_of_order_is_decided_in_this_method": false}, "notes_on_the_results": {"notes": ["It isn't an altermagnet, since a translation takes one spin's atoms to the other's, which makes the two spins' bands the same at every k-point. None of the orders that were searched is one.", "The remaining notes are on the crystal's structure and ground state.", "The crystal's relaxation began in space group R-3 with 40 atoms in the primitive cell, and didn't keep that symmetry.", "The magnetic order is undecided, since the lowest states are too close to rank with confidence.", "The gap depends on the order: in r²SCAN+U and on the same k-points, another state, with a net moment of 6.0 μB per formula unit, has a gap that is 0.13 eV narrower."]}}